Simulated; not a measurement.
{"formula": "Mn15Co4Ga", "space_group": "P4/mmm", "property": "magnetocrystalline anisotropy and orbital moments", "method": {"name": "r²SCAN with spin–orbit coupling, in the projected form, by second variation, summed by tetrahedra, without the spins' canting", "program": "dft", "known_error": "On 20 ferromagnetic metals in our tests, given their measured structures and orders, it had the measured easy direction for 16 and the anisotropy constant within a factor of two for 10, but another order can reverse its sign. r²SCAN has no unique form for spins that can tilt. On 60 random magnets with small cells, in the DFT code but with smearing, older PAW data and coarser k-meshes, the spin–orbit part in its multicollinear form, which we trust less, differed from the projected form's by a median of 21%, and had the other sign for 6."}, "notes": ["These values belong to the calculated collinear order, which may well not be the real one, and another order would have others.", "The anisotropy field is 2K/M, the magnetic hardness is √(K/μ₀M²), and the bound on the energy product is for a coercivity as large as that field.", "The anisotropy is for 0 K, and includes the dipolar energy. We haven't tested the orbital moments against measurements.", "The remaining notes are on the crystal's structure and ground state.", "r²SCAN puts the magnetic metals Cr, Fe and Co too low in energy beside many of their compounds, so one that has been made can seem unstable, most of all where that element is among its competing phases.", "r²SCAN can give a metal moments that are too large, or that the real one lacks, and can choose the wrong order.", "r²SCAN's large moments on Mn made several metals' volumes over 5% too large in our tests."], "caution": "The crystal's structure or ground state is in some doubt; see the notes after the results.", "structure": {"cell": {"a": 4.122, "c": 15.614}, "sites": [["Mn", "1a", 0, 0, 0], ["Mn", "2e", 0, 0.5, 0.5], ["Mn", "2g", 0, 0, 0.2045], ["Mn", "2g", 0, 0, 0.4012], ["Mn", "4i", 0, 0.5, 0.1057], ["Mn", "4i", 0, 0.5, 0.3026], ["Co", "2h", 0.5, 0.5, 0.2029], ["Co", "2h", 0.5, 0.5, 0.4013], ["Ga", "1c", 0.5, 0.5, 0]], "relaxed_in": "r²SCAN", "starting_structure": "a calculated one from the Alexandria database"}, "values": {"anisotropy_constant_MJ_per_m3": 0.31, "anisotropy_energy_meV_per_magnetic_atom": 0.027, "easy_axis": "c", "direction_is_clear_of_the_k_point_error": true, "anisotropy_field_T": 0.77, "magnetic_hardness_parameter": 0.62, "bound_on_the_energy_product_kJ_per_m3": 207, "spin_magnetisation_T": 1.02, "orbital_moments_μB": {"spins along c": {"Mn1": 0.011, "Mn2": 0.01, "Mn3": 0.011, "Mn4": 0.011, "Mn5": 0.01, "Mn6": 0.01, "Co1": 0.051, "Co2": 0.05}, "spins along a": {"Mn1": 0.01, "Mn2": 0.009, "Mn3": 0.015, "Mn4": 0.013, "Mn5": 0.01, "Mn6": 0.009, "Co1": 0.052, "Co2": 0.052}}}, "ground_state": {"method": "r²SCAN", "program": "dft", "energy_above_hull_meV_per_atom": 82, "magnetic_order": "ferrimagnetic"}, "notes_on_the_results": {"notes": ["In the calculated order, spins are opposed in all of the Mn3–Mn6 pairs at 2.57 Å and in none of the Co2–Mn2 pairs at 2.57 Å. An element's sites are numbered as they come in the structure. The real crystal's pattern can be another.", "Spin–orbit coupling is added to the collinear state by second variation. In r²SCAN the spin moments within atomic spheres are Mn1 −3.75, Mn2 3.50, Mn3 −3.53, Mn4 −3.53, Mn5 3.50, Mn6 3.52, Co1 1.64, Co2 1.59, Ga −0.09 μB. The magnetic atoms are taken to be those of Mn1, Mn2, Mn3, Mn4, Mn5, Mn6, Co1 and Co2.", "The easy axis is c. Spins at right angles to it, along a, cost 0.0274 meV per magnetic atom more, so K = 0.315 MJ/m³, to within about 0.008 from the k-points and how they are summed.", "In meV per magnetic atom, the energy along a less that along c is made of +0.0229 from spin–orbit coupling in second variation with smearing, +0.0004 from removing the smearing and +0.0041 from the dipolar fields between the atoms (without a sample's shape). Half the change in each element's spin–orbit energy is Mn −0.0007, Co +0.0241, Ga −0.0012. That splits what two elements cause together equally between them, and would add up to the first part if second order were exact.", "Orbital moments are means over a site's atoms, projected on orthogonalised (Löwdin) atomic orbitals, in second variation, and positive where parallel to the atom's spin.", "The dipolar part is summed over the spin density of the run without spin–orbit coupling. It leaves out each atom's field on itself, taking an atom to be all the points that lie nearest to it. With touching spheres as the atoms, it would be +0.0025 meV per magnetic atom, in place of +0.0041.", "In its projected form, r²SCAN sees the spin density only along the direction that is being tested, so a tilt of the spins away from that direction has no exchange field. Symmetry lets the spins cant when they lie along some of these directions. The projected form leaves out the energy of that canting, which can exceed the whole anisotropy, and reverse its sign.", "The finest k-mesh has 1,944 points. The directions' energies are summed on it by tetrahedra, which have no smearing but converge more slowly with the k-mesh. The density, the spin and orbital moments and the elements' shares have a Gaussian smearing of 0.1 eV. The PAW data and the cutoff, of 561 eV, are the defaults of the DFT code.", "The remaining notes are on the crystal's structure and ground state.", "The crystal's relaxation moved far from the starting structure."]}, "run_times": {"this_property": ["r²SCAN single point (20 atoms, 243 k-points, spin-polarised): 37 s on 8 vCPUs (Intel Xeon).", "NumPy and SciPy, dipolar sum over the spin density: 10 s on 8 vCPUs (Intel Xeon).", "r²SCAN single point with force-theorem magnetic anisotropy, continued from the converged state (20 atoms, 243 k-points, 1,944-point k-mesh for the non-self-consistent bands, spin-polarised): 9.0 min on 8 vCPUs (Intel Xeon).", "Together these used 79 vCPU-minutes."]}}